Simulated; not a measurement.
{"formula": "MgTe", "space_group": "F-43m", "property": "orbital make-up of the electronic states", "method": {"name": "r²SCAN+rVV10, with Löwdin's projections of the states", "program": "our DFT code", "known_error": "In our tests on 61 crystals, our DFT code and VASP agreed within 0.05 eV on a centre and 1 point on a share nine times in ten, but another choice of orbitals often changes a share by 10 to 60% of itself, and typically moves a centre by 0.1 eV, or by 0.3 for an early metal's d and 0.7 for a metal's p."}, "notes": ["Our DFT code projects the states on free atoms' orbitals, made orthogonal by Löwdin's method, and our own script averages over energy, so counts and shares are approximate.", "A shell's centre is the mean energy of the middle 80% of its filled states, over all its element's atoms, and its marks are the means around their 10% and 90% points. Its count includes its share of the bonds, so a formally empty shell has one too.", "Energies are from the valence-band top, and states are counted down to −17 eV. A shell may have gaps between its marks, so its centre is a mean and needn't be a level. Weight in a distant band can pull a mark far out, and the centre too.", "The shares of the highest filled and the lowest empty state are means over any states that are degenerate with them. Those within 0.3 eV can differ, since a flatter band nearby can outweigh that state.", "These states are calculated without spin–orbit coupling, which would split Te 5p.", "The remaining notes are on the crystal's structure and ground state.", "The gap in r²SCAN+rVV10 is typically 20 to 30% too narrow, by our tests.", "With spin–orbit coupling a gap in r²SCAN+rVV10 is usually too narrow, so it needn't be nearer the real one than the gap without."], "caution": "Some of these results are doubtful; see the notes after them.", "structure": {"cell": {"a": 6.441}, "sites": [["Mg", "4a", 0, 0, 0], ["Te", "4c", 0.25, 0.25, 0.25]], "relaxed_in": "r²SCAN+rVV10", "starting_structure": "a calculated one from the Open Quantum Materials Database"}, "values": {"filled_shells": {"Te 5s": {"electrons_per_atom": 1.9, "centre_eV": -9.86, "lower_mark_eV": -10.2, "upper_mark_eV": -9.3}, "Te 5p": {"electrons_per_atom": 5.3, "centre_eV": -1.39, "lower_mark_eV": -2.8, "upper_mark_eV": -0.4}}, "shares_within_0.3_eV_of_the_valence_band_top_percent": {"Te 5p": 97, "the rest": 3}, "shares_within_0.3_eV_of_the_conduction_band_bottom_percent": {"Te 5s": 3, "Te 5p": 1, "the rest": 96}, "shares_of_the_highest_filled_state_percent": {"Te 5p": 98, "the rest": 2}, "shares_of_the_lowest_empty_state_percent": {"Te 5s": 30, "the rest": 70}}, "ground_state": {"method": "r²SCAN+rVV10", "program": "our DFT code", "energy_above_hull_meV_per_atom": 0, "magnetic_order": "none"}, "notes_on_the_results": {"notes": ["The rest of the states lies in shells that aren't named, such as most elements' outer s, or in no orbital, as between the atoms. At the conduction-band bottom it is so large that the named shells are a poor description. Most metals' empty p shells aren't projected on, so their neighbours' counts and shares take in part of that weight."]}, "run_times": {"this_property": ["Our DFT code, r²SCAN+rVV10 single point with density of states (2 atoms, 7×7×7 k-mesh, 15×15×15 k-mesh for the density of states): 7 s on 4 vCPUs (AMD EPYC)."]}}